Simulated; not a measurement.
{"formula": "Y3Sc2Al3O12", "space_group": "Ia-3d", "property": "relaxed structure and ground state", "method": {"name": "BEEF-vdW", "program": "VASP 6.6.1", "in_general": "The crystal is relaxed with density functional theory in VASP, a plane-wave PAW code, using BEEF-vdW, a nonlocal van der Waals functional that was trained on molecules, solids and surfaces, with spin. DFT starts from a learned potential's guess (PET-MAD or PET-OMat) where that lies near the starting structure, and from the starting structure too where the guess goes far. A few collinear magnetic orders are tried wherever a moment survives, and the relaxation keeps the starting symmetry unless such an order lowers it. All this is at 0 K, for perfectly ordered crystals, without zero-point energy, spin–orbit coupling or a Hubbard U. VASP gives the energies, forces and stresses, and our own optimiser moves the atoms and the cell, with the stress corrected for the finite cutoff."}, "values": {"volume_Å3_per_atom": 12.08, "density_g_per_cm3": 4.33, "formation_energy_eV_per_atom": -3.447, "band_gap_eV": 4.46, "least_direct_gap_eV": 4.46, "magnetic_order": "none"}, "structure": {"cell": {"a": 12.457}, "sites": [["Y", "24c", 0.125, 0, 0.25], ["Sc", "16a", 0, 0, 0], ["Al", "24d", 0.375, 0, 0.25], ["O", "96h", 0.0312, 0.0562, 0.6568]], "relaxed_in": "BEEF-vdW", "starting_structure": "a calculated one from the Materials Project", "before_relaxation": {"space_group": "Ia-3d", "cell": {"a": 12.447}, "sites": [["Y", "24c", 0.125, 0, 0.25], ["Sc", "16a", 0, 0, 0], ["Al", "24d", 0.375, 0, 0.25], ["O", "96h", 0.0313, 0.0565, 0.6568]]}}, "notes_on_the_results": {"notes": ["Relaxed Y₃Sc₂Al₃O₁₂: space group Ia-3d, 80 atoms in the primitive cell, 12.08 Å³ per atom, 4.33 g/cm³", "Neighbours: Y has 8 O (4 at 2.37 and 4 at 2.48 Å). Sc has 6 O at 2.11 Å [ScO₆ octahedron, angles 86 to 94°]. Al has 4 O at 1.79 Å [AlO₄ tetrahedron, angles 98 to 115°]. O has 1 Al at 1.79 Å, 1 Sc at 2.11 Å (Al–O–Sc 126°) and 2 Y at 2.37 and 2.48 Å. The shortest Y–Al distance is 3.11 Å, Y–Sc 3.48 Å, Sc–Al 3.48 Å, Y–Y 3.81 Å and Al–Al 3.81 Å.", "Formation energy: −3.447 eV per atom, from hcp Y (space group P6_3/mmc), hcp Sc (space group P6_3/mmc, ferromagnetic in BEEF-vdW, unlike the real metal), fcc Al (space group Fm-3m) and O₂ molecules.", "Magnetism: no moments survive from a start with parallel spins.", "Band gap (BEEF-vdW): 4.46 eV, direct, at Γ."]}, "run_times": {"this_calculation": ["The learned potential PET-MAD, first guess at the structure, which DFT may not use (80 atoms): 20 s on 4 vCPUs (AMD EPYC).", "VASP, BEEF-vdW single point, 2 runs (80 atoms): 13 min (2×2×2 k-mesh, spin-polarised, light settings) and 17 min (3×3×3 k-mesh) on 32 vCPUs (AMD EPYC).", "The learned potential PET-OMat, finite-difference Hessian to precondition DFT's relaxation (80 atoms): 18 s on 4 vCPUs (AMD EPYC).", "VASP, BEEF-vdW relaxation (80 atoms, 2×2×2 k-mesh, 3 steps): 18 min on 32 vCPUs (Intel Xeon).", "VASP, BEEF-vdW single point with band energies (80 atoms, 3×3×3 k-mesh, bands at 10 k-points): 57 min on 32 vCPUs (AMD EPYC).", "Together these used 56 vCPU-hours."]}}